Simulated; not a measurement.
{"material": "amorphous Si₀.₆Sc₀.₄O₁.₈ on Si₃Ge", "family": "amorphous insulators on silicon, germanium and other cubic channels", "design": {"channel": "Si3Ge", "host": "Si", "guest": "Sc", "share": 0.4, "nitrogen": 0}, "what": "one periodic stack of amorphous Si₀.₆Sc₀.₄O₁.₈ and Si₃Ge(001), with two interfaces", "formula": "Sc18Ge24O97Si91", "method": "A stack is periodic, with two abrupt interfaces on Si₃Ge(001), and has no native oxide, interlayer, hydrogen or fixed charge. The insulator has just enough extra anions to take the electrons of the faces' cut bonds. The channel is an unstrained, ordered cell of eight atoms, and not a random alloy. The insulator was melted and quenched between the faces by the learned potential PET-MAD, with every mass set to 25 u, under restraints that keep the channel whole, its back bonds free of anions, the anions apart and the film unpolarised. Then r²SCAN relaxed it for up to about eight steps at one k-point, with the channel's inner planes held, and lined up the two sides by the potentials at their atoms. The insulator's edges are medians over 6 cells of the glass alone, which PET-MAD quenched and r²SCAN relaxed. They are from PBE0 with 1/ε∞ of exact exchange, in one snapshot of PET-MAD's zero-point and 300 K vibrations. The channel's edges are HSE06's at r²SCAN's lattice, with the valence edge raised as spin–orbit coupling raises r²SCAN's. The code is our DFT code, but for the channel's lattice and spin–orbit shift and the glass's ε∞, which are VASP's.", "check_against_measurements": {"summary": "This method failed its check, against internal photoemission from one group on 12 channels and photoemission from seven groups on silicon. Between channels, a change in the insulator's conduction edge over the channel's valence edge was 0.68 eV off (root mean square), where 0.5 was allowed and predicting no change gives 0.70. A change of insulator was 0.69 eV off for electrons, against 0.64, and 0.87 for holes, against 0.92. Without silica, both were about twice as far off as predicting no change. Against internal photoemission, the conduction edges of insulators other than silica lay 0.5 eV too low on silicon, on average, and 0.5 eV too high on germanium. Barriers for holes were 0.7 eV too high on average, and Al₂O₃'s and HfO₂'s on silicon 0.9 to 2.3 eV too high. Nine of the alloy channels weren't compared, SiGe among them. The channel's gap, which the barrier for electrons subtracts, is unchecked, as are the density, the permittivity and the bonds.", "properties": {}}, "caveats": ["The potential feels no long-range field, and it sets where the ions near the interface end up, and so the interface's dipole. Melting eight pairs again in r²SCAN moved their mean barriers by up to 0.7 eV, and the standard errors leave that out.", "A stack has a gap if r²SCAN gives it over 0.3 eV at its one k-point. The others are averaged in, and the mean is unsound if they are the majority.", "By our own rule, a cell is partly crystallised if its cations' strongest Bragg peak is over half a perfect crystal's. Glassy ones have 0.15 to 0.4 of it, and some lie between.", "The hybrid's gaps of these glasses can miss those of real films by about 2 eV either way. Silica's is 9.9 eV against a measured 8.9 (Afanas'ev and Stesmans, 2000)."], "against_photoemission": "This very pair wasn't compared. In the check's Si₀.₆Hf₀.₄O₂ on Si, the insulator's conduction edge over the channel's valence edge is 0.28 eV above one group's measured value, and the barrier for holes is 1.22 eV above one group's measured value. In the check's SiO₂ on Si, the insulator's conduction edge over the channel's valence edge is 0.11 eV below the median of 3 series of measurements (whose values span 0.2 eV), and the barrier for holes is 1.13 eV above the median of 5 series of measurements (whose values span 0.5 eV). This design may miss by another amount.", "this_stack": {"electron_barrier_ev": 2.971, "hole_barrier_ev": 3.967, "r2scan_gap_at_one_k_point_ev": 0.934}, "mean_of_all_stacks": {"electron_barrier_ev": 2.685, "hole_barrier_ev": 4.253, "percent_with_a_gap": 60.0}, "partly_crystallised": false, "strongest_bragg_peak_of_the_cations": 0.207, "mean_atom_of_the_channel_faces": {"bonds_to_insulator_anions": 2.0, "bonds_to_insulator_cations": 0.0, "bonds_along_the_face": 0.0, "share_with_under_four_bonds": 0.062}, "largest_force_left_ev_angstrom": 0.122, "quench_ps": 13.8, "structure_from_learned_potential": {"lattice_angstrom": [[10.99, 0.0, 0.0], [0.0, 10.99, 0.0], [0.0, 0.0, 31.953]], "sites_fractional": [["Si", 0.9815, 0.984, 0.4331], ["Si", 0.2775, 0.2614, 0.4262], ["Si", 0.9731, 0.4852, 0.4309], ["Si", 0.2761, 0.7679, 0.432], ["Si", 0.4672, 0.9868, 0.4245], ["Si", 0.7868, 0.2663, 0.4308], ["Si", 0.4847, 0.468, 0.4342], ["Si", 0.7608, 0.7911, 0.4308], ["Ge", 0.1204, 0.3736, 0.3906], ["Si", 0.3695, 0.1238, 0.381], ["Ge", 0.1231, 0.8688, 0.3911], ["Si", 0.3869, 0.6245, 0.3917], ["Ge", 0.6292, 0.3663, 0.3906], ["Si", 0.8884, 0.1279, 0.3874], ["Ge", 0.6178, 0.8795, 0.3854], ["Si", 0.8648, 0.6303, 0.391], ["Si", 0.0046, 0.2515, 0.3436], ["Ge", 0.2416, 0.9944, 0.3428], ["Si", 0.9967, 0.7458, 0.3461], ["Ge", 0.2511, 0.5037, 0.3468], ["Si", 0.5035, 0.2488, 0.3435], ["Ge", 0.7526, 0.007, 0.3441], ["Si", 0.4994, 0.7466, 0.3441], ["Ge", 0.7468, 0.5015, 0.3456], ["Si", 0.1236, 0.1264, 0.301], ["Si", 0.3764, 0.3736, 0.301], ["Si", 0.1236, 0.6264, 0.301], ["Si", 0.3764, 0.8736, 0.301], ["Si", 0.6236, 0.1264, 0.301], ["Si", 0.8764, 0.3736, 0.301], ["Si", 0.6236, 0.6264, 0.301], ["Si", 0.8764, 0.8736, 0.301], ["Si", 0.9986, 0.0014, 0.2589], ["Si", 0.2514, 0.2486, 0.2589], ["Si", 0.9986, 0.5014, 0.2589], ["Si", 0.2514, 0.7486, 0.2589], ["Si", 0.4986, 0.0014, 0.2589], ["Si", 0.7514, 0.2486, 0.2589], ["Si", 0.4986, 0.5014, 0.2589], ["Si", 0.7514, 0.7486, 0.2589], ["Ge", 0.1236, 0.3736, 0.2159], ["Si", 0.3764, 0.1264, 0.2159], ["Ge", 0.1236, 0.8736, 0.2159], ["Si", 0.3764, 0.6264, 0.2159], ["Ge", 0.6236, 0.3736, 0.2159], ["Si", 0.8764, 0.1264, 0.2159], ["Ge", 0.6236, 0.8736, 0.2159], ["Si", 0.8764, 0.6264, 0.2159], ["Si", 0.9986, 0.2486, 0.172], ["Ge", 0.2514, 0.0014, 0.172], ["Si", 0.9986, 0.7486, 0.172], ["Ge", 0.2514, 0.5014, 0.172], ["Si", 0.4986, 0.2486, 0.172], ["Ge", 0.7514, 0.0014, 0.172], ["Si", 0.4986, 0.7486, 0.172], ["Ge", 0.7514, 0.5014, 0.172], ["Si", 0.1236, 0.1264, 0.129], ["Si", 0.3764, 0.3736, 0.129], ["Si", 0.1236, 0.6264, 0.129], ["Si", 0.3764, 0.8736, 0.129], ["Si", 0.6236, 0.1264, 0.129], ["Si", 0.8764, 0.3736, 0.129], ["Si", 0.6236, 0.6264, 0.129], ["Si", 0.8764, 0.8736, 0.129], ["Si", 0.9999, 0.9996, 0.0855], ["Si", 0.2538, 0.2463, 0.085], ["Si", 0.0015, 0.4991, 0.0865], ["Si", 0.2484, 0.7518, 0.0889], ["Si", 0.4994, 0.0027, 0.0849], ["Si", 0.7537, 0.2463, 0.0863], ["Si", 0.5034, 0.4974, 0.0884], ["Si", 0.7519, 0.7501, 0.0852], ["Ge", 0.125, 0.3707, 0.0424], ["Si", 0.3849, 0.1343, 0.0393], ["Ge", 0.1287, 0.8758, 0.0418], ["Si", 0.3817, 0.6326, 0.0508], ["Ge", 0.6078, 0.355, 0.0452], ["Si", 0.8826, 0.1243, 0.0415], ["Ge", 0.6237, 0.8718, 0.0411], ["Si", 0.871, 0.6179, 0.0427], ["Si", 0.982, 0.2691, 0.9983], ["Ge", 0.2779, 0.9774, 0.9945], ["Si", 0.0352, 0.7073, 0.0105], ["Ge", 0.2537, 0.5191, 0.0054], ["Si", 0.5168, 0.2143, 0.9827], ["Ge", 0.7361, 0.0195, 0.9966], ["Si", 0.4834, 0.7533, 0.0021], ["Ge", 0.7546, 0.4685, 0.0021], ["O", 0.9644, 0.7651, 0.8374], ["O", 0.5163, 0.036, 0.7519], ["O", 0.6825, 0.7841, 0.4739], ["O", 0.4424, 0.1172, 0.9533], ["O", 0.295, 0.7569, 0.5651], ["O", 0.4849, 0.4299, 0.8129], ["O", 0.964, 0.4563, 0.7536], ["O", 0.9588, 0.3769, 0.8977], ["O", 0.4195, 0.7183, 0.6382], ["O", 0.3549, 0.7442, 0.7147], ["O", 0.0539, 0.227, 0.9556], ["Si", 0.2825, 0.1718, 0.5195], ["Si", 0.6598, 0.8761, 0.6369], ["O", 0.8398, 0.5834, 0.596], ["O", 0.11, 0.6413, 0.7187], ["Si", 0.353, 0.0787, 0.6605], ["O", 0.3502, 0.6135, 0.8029], ["Si", 0.538, 0.1647, 0.7246], ["O", 0.976, 0.0182, 0.7963], ["O", 0.7432, 0.1834, 0.4707], ["O", 0.093, 0.1844, 0.871], ["O", 0.6646, 0.3794, 0.8697], ["O", 0.2243, 0.0455, 0.7948], ["O", 0.1251, 0.6175, 0.9851], ["O", 0.3935, 0.4984, 0.5688], ["Si", 0.0665, 0.2896, 0.9094], ["O", 0.5999, 0.6733, 0.7423], ["Sc", 0.849, 0.8688, 0.8094], ["O", 0.7273, 0.4814, 0.7804], ["O", 0.6557, 0.9944, 0.5205], ["O", 0.5904, 0.6387, 0.8249], ["O", 0.6154, 0.5713, 0.5664], ["Si", 0.2921, 0.8819, 0.9074], ["Sc", 0.7843, 0.3598, 0.9123], ["O", 0.603, 0.0879, 0.8934], ["O", 0.571, 0.2237, 0.5252], ["O", 0.3716, 0.3723, 0.4353], ["O", 0.6551, 0.8996, 0.7911], ["O", 0.5213, 0.338, 0.9566], ["O", 0.1839, 0.3867, 0.595], ["Si", 0.0943, 0.5265, 0.7506], ["Sc", 0.8626, 0.1314, 0.6037], ["O", 0.3976, 0.1192, 0.6156], ["O", 0.1029, 0.2923, 0.6683], ["O", 0.9099, 0.5295, 0.8304], ["O", 0.8854, 0.8729, 0.717], ["O", 0.6406, 0.8713, 0.6893], ["O", 0.3688, 0.885, 0.449], ["O", 0.1457, 0.9235, 0.5399], ["Si", 0.4603, 0.5654, 0.8315], ["O", 0.5607, 0.9245, 0.605], ["Si", 0.627, 0.1221, 0.4941], ["Sc", 0.4502, 0.6803, 0.5811], ["O", 0.4274, 0.5545, 0.8811], ["O", 0.3304, 0.5013, 0.9578], ["O", 0.7122, 0.4987, 0.9493], ["Sc", 0.8028, 0.0243, 0.693], ["O", 0.5039, 0.8052, 0.5289], ["O", 0.1448, 0.158, 0.5366], ["Sc", 0.5355, 0.4137, 0.5372], ["O", 0.9549, 0.1013, 0.6659], ["Si", 0.6745, 0.6262, 0.7836], ["Si", 0.131, 0.6149, 0.5035], ["Si", 0.0867, 0.1519, 0.6828], ["O", 0.6689, 0.1391, 0.8099], ["O", 0.03, 0.0331, 0.4775], ["Si", 0.8712, 0.4413, 0.7929], ["Si", 0.0183, 0.6298, 0.8375], ["Sc", 0.2482, 0.724, 0.7661], ["O", 0.4329, 0.9296, 0.9059], ["O", 0.4585, 0.0234, 0.8281], ["O", 0.0231, 0.4971, 0.638], ["O", 0.0378, 0.5646, 0.4677], ["O", 0.2069, 0.4956, 0.5184], ["Sc", 0.7635, 0.7372, 0.7129], ["Si", 0.2417, 0.2386, 0.8654], ["Si", 0.2698, 0.4233, 0.557], ["Si", 0.3264, 0.9601, 0.8177], ["O", 0.9611, 0.2838, 0.6013], ["O", 0.7387, 0.775, 0.5511], ["Sc", 0.5035, 0.8433, 0.7376], ["O", 0.3931, 0.9386, 0.6761], ["O", 0.3688, 0.0559, 0.5292], ["Si", 0.3355, 0.8005, 0.6675], ["Sc", 0.6397, 0.3222, 0.8128], ["O", 0.2048, 0.0802, 0.6643], ["Sc", 0.5448, 0.0941, 0.5816], ["O", 0.253, 0.9088, 0.8582], ["O", 0.5355, 0.6636, 0.9676], ["O", 0.5305, 0.4844, 0.4819], ["O", 0.2116, 0.4426, 0.7466], ["O", 0.8719, 0.8855, 0.4406], ["O", 0.2215, 0.9707, 0.9416], ["Sc", 0.1255, 0.7907, 0.5855], ["Si", 0.0628, 0.3605, 0.6245], ["O", 0.3513, 0.1535, 0.8817], ["Si", 0.7457, 0.0505, 0.9], ["O", 0.367, 0.8548, 0.7849], ["O", 0.3875, 0.8581, 0.9893], ["O", 0.2269, 0.7162, 0.4783], ["O", 0.4192, 0.1682, 0.6942], ["Sc", 0.2506, 0.5747, 0.9056], ["O", 0.7693, 0.9769, 0.9434], ["O", 0.5328, 0.0751, 0.4584], ["O", 0.0994, 0.5934, 0.8762], ["O", 0.6725, 0.1472, 0.7059], ["O", 0.6797, 0.7294, 0.6271], ["O", 0.8769, 0.3781, 0.447], ["Si", 0.93, 0.6086, 0.6356], ["Sc", 0.0443, 0.7896, 0.692], ["Si", 0.5832, 0.026, 0.7993], ["O", 0.6545, 0.1579, 0.9861], ["O", 0.7829, 0.959, 0.6354], ["O", 0.1034, 0.6121, 0.7942], ["O", 0.2636, 0.2909, 0.8202], ["O", 0.7978, 0.7059, 0.7775], ["O", 0.6917, 0.1712, 0.599], ["O", 0.8519, 0.3013, 0.8071], ["Sc", 0.5215, 0.5072, 0.936], ["O", 0.2058, 0.3451, 0.9011], ["Sc", 0.3521, 0.3676, 0.7751], ["O", 0.1255, 0.8787, 0.7462], ["Si", 0.0571, 0.0395, 0.5287], ["O", 0.1968, 0.8152, 0.6517], ["O", 0.5141, 0.2766, 0.7566], ["Sc", 0.3263, 0.8781, 0.5208], ["Si", 0.722, 0.661, 0.5836], ["Si", 0.1025, 0.0131, 0.7672], ["O", 0.87, 0.3573, 0.9827], ["O", 0.3378, 0.3021, 0.5369], ["Si", 0.6445, 0.8419, 0.5192], ["O", 0.0864, 0.1238, 0.7332], ["O", 0.9376, 0.041, 0.556], ["O", 0.8094, 0.9848, 0.8591], ["O", 0.2759, 0.7429, 0.9176], ["Sc", 0.9069, 0.148, 0.8388], ["O", 0.8692, 0.6314, 0.6812], ["O", 0.0652, 0.6787, 0.5415], ["O", 0.2623, 0.1857, 0.469], ["O", 0.996, 0.7397, 0.6285], ["Si", 0.4598, 0.0737, 0.9051], ["O", 0.8243, 0.1769, 0.8972]]}, "structure_after_r2scan": {"lattice_angstrom": [[10.99, 0.0, 0.0], [0.0, 10.99, 0.0], [0.0, 0.0, 31.953]], "sites_fractional": [["Si", 0.9794, 0.9833, 0.4324], ["Si", 0.2771, 0.2618, 0.4261], ["Si", 0.9718, 0.4842, 0.4303], ["Si", 0.2754, 0.7668, 0.4313], ["Si", 0.4663, 0.986, 0.4238], ["Si", 0.7872, 0.2655, 0.4303], ["Si", 0.4828, 0.4667, 0.4343], ["Si", 0.7615, 0.7898, 0.4304], ["Ge", 0.1197, 0.3728, 0.3907], ["Si", 0.369, 0.1246, 0.3809], ["Ge", 0.1217, 0.8682, 0.3911], ["Si", 0.3873, 0.6235, 0.3919], ["Ge", 0.6275, 0.3651, 0.3911], ["Si", 0.888, 0.1277, 0.3871], ["Ge", 0.6178, 0.878, 0.3853], ["Si", 0.8646, 0.6296, 0.3909], ["Si", 0.0043, 0.2509, 0.3431], ["Ge", 0.2414, 0.9943, 0.3425], ["Si", 0.996, 0.7451, 0.3456], ["Ge", 0.2516, 0.503, 0.3465], ["Si", 0.5033, 0.2486, 0.3432], ["Ge", 0.7524, 0.0068, 0.3439], ["Si", 0.4989, 0.7458, 0.3437], ["Ge", 0.7464, 0.5005, 0.3453], ["Si", 0.1236, 0.1264, 0.301], ["Si", 0.3764, 0.3736, 0.301], ["Si", 0.1236, 0.6264, 0.301], ["Si", 0.3764, 0.8736, 0.301], ["Si", 0.6236, 0.1264, 0.301], ["Si", 0.8764, 0.3736, 0.301], ["Si", 0.6236, 0.6264, 0.301], ["Si", 0.8764, 0.8736, 0.301], ["Si", 0.9986, 0.0014, 0.2589], ["Si", 0.2514, 0.2486, 0.2589], ["Si", 0.9986, 0.5014, 0.2589], ["Si", 0.2514, 0.7486, 0.2589], ["Si", 0.4986, 0.0014, 0.2589], ["Si", 0.7514, 0.2486, 0.2589], ["Si", 0.4986, 0.5014, 0.2589], ["Si", 0.7514, 0.7486, 0.2589], ["Ge", 0.1236, 0.3736, 0.2159], ["Si", 0.3764, 0.1264, 0.2159], ["Ge", 0.1236, 0.8736, 0.2159], ["Si", 0.3764, 0.6264, 0.2159], ["Ge", 0.6236, 0.3736, 0.2159], ["Si", 0.8764, 0.1264, 0.2159], ["Ge", 0.6236, 0.8736, 0.2159], ["Si", 0.8764, 0.6264, 0.2159], ["Si", 0.9986, 0.2486, 0.172], ["Ge", 0.2514, 0.0014, 0.172], ["Si", 0.9986, 0.7486, 0.172], ["Ge", 0.2514, 0.5014, 0.172], ["Si", 0.4986, 0.2486, 0.172], ["Ge", 0.7514, 0.0014, 0.172], ["Si", 0.4986, 0.7486, 0.172], ["Ge", 0.7514, 0.5014, 0.172], ["Si", 0.1236, 0.1264, 0.129], ["Si", 0.3764, 0.3736, 0.129], ["Si", 0.1236, 0.6264, 0.129], ["Si", 0.3764, 0.8736, 0.129], ["Si", 0.6236, 0.1264, 0.129], ["Si", 0.8764, 0.3736, 0.129], ["Si", 0.6236, 0.6264, 0.129], ["Si", 0.8764, 0.8736, 0.129], ["Si", 0.0001, 0.0001, 0.086], ["Si", 0.2534, 0.2466, 0.0851], ["Si", 0.0016, 0.4989, 0.0864], ["Si", 0.2476, 0.752, 0.0887], ["Si", 0.4999, 0.0014, 0.0849], ["Si", 0.7532, 0.2476, 0.0867], ["Si", 0.5035, 0.4978, 0.0887], ["Si", 0.7499, 0.7517, 0.0855], ["Ge", 0.1263, 0.3722, 0.0417], ["Si", 0.3835, 0.1325, 0.0398], ["Ge", 0.1281, 0.8799, 0.0417], ["Si", 0.3813, 0.6317, 0.0512], ["Ge", 0.6045, 0.3532, 0.0451], ["Si", 0.8835, 0.1263, 0.042], ["Ge", 0.6239, 0.8731, 0.04], ["Si", 0.8647, 0.616, 0.0431], ["Si", 0.9823, 0.2699, 0.9988], ["Ge", 0.2809, 0.976, 0.9937], ["Si", 0.0336, 0.7072, 0.0157], ["Ge", 0.2511, 0.5241, 0.0054], ["Si", 0.5124, 0.2116, 0.9853], ["Ge", 0.736, 0.0259, 0.9974], ["Si", 0.4818, 0.7516, 0.0026], ["Ge", 0.7519, 0.4625, 0.0024], ["O", 0.9622, 0.7633, 0.8377], ["O", 0.5216, 0.0338, 0.7501], ["O", 0.6824, 0.7791, 0.4735], ["O", 0.4496, 0.1042, 0.9555], ["O", 0.2946, 0.7576, 0.5648], ["O", 0.4853, 0.4328, 0.8097], ["O", 0.9654, 0.4558, 0.7525], ["O", 0.9601, 0.3754, 0.8973], ["O", 0.4209, 0.7138, 0.6378], ["O", 0.3557, 0.7441, 0.7143], ["O", 0.0545, 0.2277, 0.956], ["Si", 0.2819, 0.1686, 0.5185], ["Si", 0.6587, 0.8763, 0.6358], ["O", 0.8388, 0.5806, 0.5955], ["O", 0.1157, 0.6381, 0.718], ["Si", 0.3521, 0.0758, 0.659], ["O", 0.3495, 0.6219, 0.8059], ["Si", 0.5391, 0.162, 0.7225], ["O", 0.9743, 0.0166, 0.7951], ["O", 0.7443, 0.1804, 0.4702], ["O", 0.0964, 0.183, 0.8718], ["O", 0.6668, 0.3747, 0.8671], ["O", 0.2231, 0.0484, 0.7911], ["O", 0.121, 0.6219, 0.9885], ["O", 0.3926, 0.4951, 0.5682], ["Si", 0.0679, 0.289, 0.9096], ["O", 0.5998, 0.6738, 0.7411], ["Sc", 0.8476, 0.8665, 0.8097], ["O", 0.7279, 0.4821, 0.7786], ["O", 0.6547, 0.9914, 0.5196], ["O", 0.5933, 0.6383, 0.8238], ["O", 0.6134, 0.5709, 0.5675], ["Si", 0.2911, 0.8853, 0.905], ["Sc", 0.7847, 0.3604, 0.9106], ["O", 0.6044, 0.0867, 0.893], ["O", 0.5704, 0.2217, 0.5239], ["O", 0.3686, 0.3724, 0.4386], ["O", 0.6526, 0.8972, 0.7917], ["O", 0.4998, 0.3339, 0.9583], ["O", 0.1823, 0.3829, 0.5929], ["Si", 0.0961, 0.5252, 0.7503], ["Sc", 0.859, 0.1306, 0.6014], ["O", 0.3961, 0.1169, 0.6141], ["O", 0.1014, 0.2895, 0.6663], ["O", 0.908, 0.5284, 0.8293], ["O", 0.8849, 0.8696, 0.7136], ["O", 0.6401, 0.8728, 0.6882], ["O", 0.3674, 0.8845, 0.4484], ["O", 0.1455, 0.9199, 0.5374], ["Si", 0.463, 0.5658, 0.831], ["O", 0.5584, 0.9209, 0.6039], ["Si", 0.6272, 0.12, 0.493], ["Sc", 0.4479, 0.6771, 0.5799], ["O", 0.4328, 0.5496, 0.8805], ["O", 0.3223, 0.5101, 0.9566], ["O", 0.7035, 0.4865, 0.9497], ["Sc", 0.804, 0.0232, 0.6913], ["O", 0.5031, 0.8018, 0.5281], ["O", 0.1454, 0.1539, 0.5367], ["Sc", 0.5356, 0.4104, 0.5365], ["O", 0.9543, 0.098, 0.6626], ["Si", 0.6756, 0.6269, 0.7821], ["Si", 0.1316, 0.6124, 0.5024], ["Si", 0.0846, 0.1485, 0.6801], ["O", 0.6737, 0.137, 0.8086], ["O", 0.0279, 0.0354, 0.4767], ["Si", 0.871, 0.4411, 0.7913], ["Si", 0.0168, 0.6279, 0.8368], ["Sc", 0.2492, 0.7241, 0.766], ["O", 0.4336, 0.928, 0.9034], ["O", 0.4565, 0.0314, 0.8253], ["O", 0.0252, 0.4955, 0.6363], ["O", 0.0364, 0.5624, 0.4675], ["O", 0.2091, 0.4936, 0.5168], ["Sc", 0.7624, 0.735, 0.7097], ["Si", 0.2451, 0.2373, 0.8672], ["Si", 0.2697, 0.4203, 0.5555], ["Si", 0.3253, 0.9658, 0.8154], ["O", 0.9572, 0.2837, 0.5998], ["O", 0.7363, 0.774, 0.5514], ["Sc", 0.504, 0.8428, 0.7368], ["O", 0.3921, 0.936, 0.6744], ["O", 0.3693, 0.0534, 0.5284], ["Si", 0.3362, 0.797, 0.6665], ["Sc", 0.6404, 0.321, 0.8106], ["O", 0.204, 0.0771, 0.6629], ["Sc", 0.5418, 0.0903, 0.5793], ["O", 0.2516, 0.9195, 0.8563], ["O", 0.5353, 0.6606, 0.9685], ["O", 0.5315, 0.4841, 0.4821], ["O", 0.2128, 0.4395, 0.7483], ["O", 0.8698, 0.8861, 0.4422], ["O", 0.2239, 0.9716, 0.9407], ["Sc", 0.1241, 0.7893, 0.5838], ["Si", 0.0614, 0.3583, 0.6224], ["O", 0.3564, 0.1563, 0.8844], ["Si", 0.7468, 0.0498, 0.9001], ["O", 0.3664, 0.8579, 0.7837], ["O", 0.3855, 0.8532, 0.9873], ["O", 0.2266, 0.7144, 0.4779], ["O", 0.4184, 0.1645, 0.6931], ["Sc", 0.2531, 0.576, 0.9021], ["O", 0.7696, 0.9801, 0.9442], ["O", 0.5313, 0.0736, 0.458], ["O", 0.0971, 0.5892, 0.8753], ["O", 0.6731, 0.147, 0.7032], ["O", 0.6856, 0.7295, 0.6281], ["O", 0.8756, 0.3779, 0.4472], ["Si", 0.931, 0.606, 0.6345], ["Sc", 0.0451, 0.7845, 0.691], ["Si", 0.5843, 0.0261, 0.7982], ["O", 0.6555, 0.1641, 0.9859], ["O", 0.7806, 0.9603, 0.6336], ["O", 0.1017, 0.6134, 0.7934], ["O", 0.2706, 0.2872, 0.8218], ["O", 0.7982, 0.7074, 0.7757], ["O", 0.6878, 0.1692, 0.5967], ["O", 0.852, 0.3012, 0.8055], ["Sc", 0.5144, 0.5035, 0.938], ["O", 0.2071, 0.3457, 0.9017], ["Sc", 0.3532, 0.3581, 0.7745], ["O", 0.1227, 0.8757, 0.7458], ["Si", 0.0568, 0.0368, 0.5274], ["O", 0.1971, 0.8103, 0.6511], ["O", 0.5157, 0.2719, 0.7554], ["Sc", 0.3264, 0.8754, 0.5194], ["Si", 0.7213, 0.6598, 0.5838], ["Si", 0.0993, 0.0116, 0.7652], ["O", 0.8705, 0.357, 0.9826], ["O", 0.3378, 0.2987, 0.5359], ["Si", 0.6436, 0.8386, 0.5184], ["O", 0.0795, 0.1197, 0.7306], ["O", 0.9392, 0.0362, 0.5558], ["O", 0.8102, 0.9828, 0.8594], ["O", 0.2729, 0.7453, 0.913], ["Sc", 0.9018, 0.1466, 0.8375], ["O", 0.8745, 0.6273, 0.681], ["O", 0.0668, 0.674, 0.5411], ["O", 0.2596, 0.1821, 0.4683], ["O", 0.9955, 0.7376, 0.6274], ["Si", 0.4628, 0.0712, 0.9064], ["O", 0.8243, 0.1768, 0.8959]]}, "definitions": "The barrier for holes is the channel's valence edge less the insulator's, and that for electrons is the insulator's conduction edge less the channel's. By our own rule, the glass's valence edge passes over one filled level for every 20 anions, which in oxides usually puts it 0.2 to 0.7 eV under the highest, and with nitrogen can put it further. Its conduction edge passes over up to as many empty levels that are spread over fewer than ten atoms.", "run_times": ["r²SCAN and HSE06 on the channel's crystal in our DFT code (8 atoms): 120 s on 16 vCPUs (Intel Xeon).", "melt, quench and vibrations of the glass with PET-MAD, 6 runs (112 atoms): 978 to 3,005 s each on 4 vCPUs (AMD EPYC, Intel Xeon).", "r²SCAN relaxation of the glass in our DFT code, 6 runs (112 atoms): 117 to 459 s each on 16 vCPUs (AMD EPYC).", "levels of the glass in our DFT code, once with HSE06 and twice with dielectric-dependent PBE0, 6 runs (112 atoms): 226 to 379 s each on 16 vCPUs (AMD EPYC, Intel Xeon).", "melt and quench of the insulator on the channel with PET-MAD, 10 runs (230 atoms): 739 to 1,577 s each on 16 vCPUs (AMD EPYC, Intel Xeon).", "r²SCAN relaxation of the stack in our DFT code, 10 runs (230 atoms): 139 to 426 s each on 16 vCPUs (AMD EPYC, Intel Xeon)."]}